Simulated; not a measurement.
{"formula": "SrVRh2", "space_group": "P4/mmm", "property": "magnetic ground state among collinear orders", "method": {"name": "r²SCAN", "program": "dft", "known_error": "On metals of V to Ni other than oxides and halides in our tests, it told rightly whether a magnet has a net moment or is an antiferromagnet in 82 of 96, made strong magnets' net moments 14% too large on average, and gave moments to 13 of 22 that have no magnetic order. Its competing phases and elements may have used any of our builds. Put on one zero, their energies agreed within 0.13 meV per atom in nine of ten, but about one magnetic run in fifty ended in another state."}, "notes": ["The moments are spins alone, and a site's is that within a sphere whose radius is about 0.4 of its atom's shortest bond.", "Moments that are too large can reverse the polarisation's sign, as they do in iron.", "In our tests r²SCAN made most magnetic metals' net moments too large, a few by over half. A weak moment can be several times too large, and even a large one may not be real."], "caution": "Some of these results are doubtful; see the notes after them.", "structure": {"cell": {"a": 3.075, "c": 7.503}, "sites": [["Sr", "1a", 0, 0, 0], ["V", "1b", 0, 0, 0.5], ["Rh", "2h", 0.5, 0.5, 0.3149]], "relaxed_in": "r²SCAN", "starting_structure": "a calculated one from the Alexandria database"}, "values": {"magnetic_order": "ferromagnetic", "kind_of_order_is_decided_in_this_method": false, "net_moment_μB_per_formula_unit": 0.74, "magnetisation_T": 0.12, "site_moments_μB": {"V": 0.64, "Rh": -0.04}, "spin_polarisation_at_fermi_level_percent": -14, "list_of_orders": [{"order": "spins opposed in all of the V–V pairs at 3.08 Å, none at 4.35 Å and none at 7.50 Å (0.8 μB on V)", "energy_meV_per_magnetic_atom": -0.1}, {"order": "parallel spins", "energy_meV_per_magnetic_atom": 0}, {"order": "spins opposed in all of the V–V pairs at 3.08 Å, none at 4.35 Å and all at 7.50 Å (0.9 μB on V)", "energy_meV_per_magnetic_atom": 4.7}, {"order": "spins opposed in half of the V–V pairs at 3.08 Å, half at 4.35 Å and none at 7.50 Å (0.5 μB on V)", "energy_meV_per_magnetic_atom": 5.8}]}, "ground_state": {"method": "r²SCAN", "program": "dft", "energy_above_hull_meV_per_atom": 149}, "notes_on_the_results": {"notes": ["By their coarse meshes of k-points, the list's energies can be several meV off.", "The polarisation is averaged over about 0.1 eV, and is negative since it favours the minority spin.", "The magnetic order is undecided, since the lowest states are too close to rank with confidence. One of them has opposed spins and no net moment, and the values are for another.", "This is the lowest state found from nine collinear starts. The list's distances and energies, per V, are from rougher runs with fewer k-points, on the structure relaxed from parallel spins. With the two compared states relaxed and with the full k-points, the best other state lies 1.1 meV per V higher. The list leaves out further states, from +6.8 up."]}}